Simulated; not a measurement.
{"formula": "NiSiAsP2", "space_group": "Cm", "property": "relaxed structure and formation energy", "method": {"name": "r²SCAN", "program": "dft", "known_error": "On compounds other than oxides and halides in our tests, it missed measured formation enthalpies by 0.06 eV per atom and volumes by 1.6% on average. Its competing phases and elements may have used any of our builds. Put on one zero, their energies agreed within 0.13 meV per atom in nine of ten, but about one magnetic run in fifty ended in another state."}, "notes": ["A learned potential took the relaxation's first steps, and DFT finished it. No distortion of lower symmetry was looked for, except any that an order of spins or orbitals brings, so the crystal may be unstable against one.", "The hull is built from a list of measured and predicted phases of these elements, in the same method. Most of those were relaxed by a learned potential and then loosely by DFT, which in a few left the potential's cell as it was.", "In our tests the cohesive energies of 22 transition metals missed by 0.4 eV per atom on average, and a compound carries its elements' errors in proportion.", "The states at the Fermi level are averaged over about 0.1 eV.", "A label such as P1 counts that element's sites, in the structure's order.", "Our list of phases has no other structure of this formula, so none was compared."], "structure": {"cell": {"a": 10.046, "b": 3.607, "c": 4.818, "beta": 110.78}, "sites": [["Ni", "2a", 0, 0, 0], ["Si", "2a", 0.2309, 0, 0.3187], ["As", "2a", 0.5714, 0, 0.7507], ["P", "2a", 0.4411, 0, 0.2344], ["P", "2a", 0.7823, 0, 0.6412]], "relaxed_in": "r²SCAN", "before_relaxation": {"source": "a calculated one from the Alexandria database", "space_group": "Cm", "cell": {"a": 10.093, "b": 3.636, "c": 4.83, "beta": 110.48}, "sites": [["Ni", "2a", 0, 0, 0], ["Si", "2a", 0.2313, 0, 0.3166], ["As", "2a", 0.5713, 0, 0.7512], ["P", "2a", 0.4412, 0, 0.2311], ["P", "2a", 0.7834, 0, 0.6393]]}}, "values": {"formation_energy_eV_per_atom": -0.24, "energy_above_hull_meV_per_atom": 74, "cohesive_energy_eV_per_atom": 4.03, "band_gap_eV": 0.0, "states_at_fermi_level_per_eV_per_atom": 0.28, "unenhanced_sommerfeld_coefficient_mJ_per_K2_per_mol_of_atoms": 0.67, "density_g_per_cm3": 4.55, "volume_Å3_per_atom": 16.32, "magnetic_order": "none", "dimensions_of_bonding": 3, "is_polar": true, "nearest_neighbours_Å": {"Ni–P": 2.26, "Ni–Si": 2.28, "Si–P": 2.29, "As–P": 2.36}, "neighbours": {"Ni": "3 P (1 at 2.26 and 2 at 2.31 Å), 1 Si at 2.28 Å and 2 As at 2.41 Å", "Si": "1 Ni at 2.28 Å and 3 P (1 at 2.29 and 2 at 2.32 Å) [SiP₃, with angles of 97 and 102°]", "As": "2 P at 2.36 Å and 2 Ni at 2.41 Å", "P1": "1 Si at 2.29 Å, 2 Ni at 2.31 Å and 1 As at 2.36 Å", "P2": "1 Ni at 2.26 Å, 2 Si at 2.32 Å and 1 As at 2.36 Å"}, "shortest_distances_of_other_pairs_Å": {"Ni–Ni": 3.61, "Si–Si": 3.61}, "lowest_mixture_of_other_formulas": [{"formula": "NiP2", "space_group": "Pnnm", "share_of_atoms": 0.45, "formation_energy_eV_per_atom": -0.436, "structure_is_by_analogy": true}, {"formula": "SiAs2", "space_group": "Pbam", "share_of_atoms": 0.3, "formation_energy_eV_per_atom": -0.113, "structure_is_from": "the Materials Project"}, {"formula": "NiSi3P4", "space_group": "I-42m", "share_of_atoms": 0.2, "formation_energy_eV_per_atom": -0.297, "structure_is_from": "the Materials Project"}, {"formula": "NiSi", "space_group": "Pnma", "share_of_atoms": 0.05, "formation_energy_eV_per_atom": -0.475, "structure_is_from": "the Materials Project"}], "energy_above_that_mixture_meV_per_atom": 74}, "notes_on_the_results": {"notes": ["Through its 3 P, Ni shares corners with 2 Ni (Ni–P–Ni 102°) and 4 Si. Through its 3 P, Si shares corners with 4 Ni and 2 Si (Si–P–Si 102°). That count leaves out As.", "The formation energy is relative to ferromagnetic fcc Ni, diamond Si, black As (not its usual form) and black P (measured enthalpies usually start from red P or else from white P, which lies higher).", "The NiP₂ in the mixture lies 20 meV per atom below a measured form, which is in space group C2/c (COD 1526196).", "No lower state came from starting with parallel or opposed spins."]}, "run_times": {"relaxation_and_ground_state": ["The learned potential PET-OMat, first guess at the structure, which DFT may not use (5 atoms): 10 s on 4 vCPUs (AMD EPYC).", "r²SCAN single point, 10 runs (5 atoms): from 8 s (432 k-points, light settings) to 29 s (1,176 k-points) on 4 vCPUs (AMD EPYC), summing to 2.2 min.", "r²SCAN single point, 4 runs (10 atoms, spin-polarised, light settings): from 9 s (200 k-points) to 15 s (216 k-points) on 16 vCPUs (AMD EPYC), summing to 47 s.", "r²SCAN relaxation, 2 runs (5 atoms, 5 steps): 11 s (512 k-points) and 18 s (1,176 k-points) on 16 vCPUs (AMD EPYC).", "r²SCAN single point with band energies (5 atoms, 600 k-points, bands at 710 k-points): 14 s on 16 vCPUs (AMD EPYC).", "Together these used 34 vCPU-minutes."]}}